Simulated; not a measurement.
{"material": "amorphous Ga₀.₅Si₀.₅O₁.₀₇N₀.₄₆ on InSb", "family": "amorphous insulators on silicon, germanium and other cubic channels", "design": {"channel": "InSb", "host": "Si", "guest": "Ga", "share": 0.5, "nitrogen": 0.3}, "what": "one periodic stack of amorphous Ga₀.₅Si₀.₅O₁.₀₇N₀.₄₆ and InSb(001), with two interfaces", "formula": "Ga43In48N43O98Sb40Si43", "method": "A stack is periodic, with two abrupt interfaces on InSb(001), and has no native oxide, interlayer, hydrogen or fixed charge. Both of the channel's faces end in In. The insulator has just enough extra anions to take the electrons of the faces' cut bonds. The insulator was melted and quenched between the faces by the learned potential PET-MAD, with every mass set to 25 u, under restraints that keep the channel whole, its back bonds free of anions, the anions apart and the film unpolarised. Then r²SCAN relaxed it for up to about eight steps at one k-point, with the channel's inner planes held, and lined up the two sides by the potentials at their atoms. The insulator's edges are medians over 6 cells of the glass alone, which PET-MAD quenched and r²SCAN relaxed. They are from PBE0 with 1/ε∞ of exact exchange, in one snapshot of PET-MAD's zero-point and 300 K vibrations. The channel's edges are HSE06's at r²SCAN's lattice, with the valence edge raised as spin–orbit coupling raises r²SCAN's. The code is our DFT code, but for the channel's lattice and spin–orbit shift and the glass's ε∞, which are VASP's.", "check_against_measurements": {"summary": "This method failed its check, against internal photoemission from one group on 12 channels and photoemission from seven groups on silicon. Between channels, a change in the insulator's conduction edge over the channel's valence edge was 0.68 eV off (root mean square), where 0.5 was allowed and predicting no change gives 0.70. A change of insulator was 0.69 eV off for electrons, against 0.64, and 0.87 for holes, against 0.92. Without silica, both were about twice as far off as predicting no change. Against internal photoemission, the conduction edges of insulators other than silica lay 0.5 eV too low on silicon, on average, and 0.5 eV too high on germanium. Barriers for holes were 0.7 eV too high on average, and Al₂O₃'s and HfO₂'s on silicon 0.9 to 2.3 eV too high. Nine of the alloy channels weren't compared, SiGe among them. The channel's gap, which the barrier for electrons subtracts, is unchecked, as are the density, the permittivity and the bonds.", "properties": {}}, "caveats": ["The potential feels no long-range field, and it sets where the ions near the interface end up, and so the interface's dipole. Melting eight pairs again in r²SCAN moved their mean barriers by up to 0.7 eV, and the standard errors leave that out.", "A stack has a gap if r²SCAN gives it over 0.3 eV at its one k-point. The others are averaged in, and the mean is unsound if they are the majority.", "By our own rule, a cell is partly crystallised if its cations' strongest Bragg peak is over half a perfect crystal's. Glassy ones have 0.15 to 0.4 of it, and some lie between.", "The hybrid's gaps of these glasses can miss those of real films by about 2 eV either way. Silica's is 9.9 eV against a measured 8.9 (Afanas'ev and Stesmans, 2000)."], "caution": "Some of these results are doubtful; see the notes after them.", "this_stack": {"electron_barrier_ev": 3.445, "hole_barrier_ev": 1.833, "r2scan_gap_at_one_k_point_ev": 0.008}, "mean_of_all_stacks": {"electron_barrier_ev": 2.907, "hole_barrier_ev": 2.369, "percent_with_a_gap": 80.0}, "partly_crystallised": false, "strongest_bragg_peak_of_the_cations": 0.161, "mean_atom_of_the_channel_faces": {"bonds_to_insulator_anions": 1.875, "bonds_to_insulator_cations": 0.312, "bonds_along_the_face": 0.125, "share_with_under_four_bonds": 0.188}, "largest_force_left_ev_angstrom": 0.042, "quench_ps": 14.1, "structure_from_learned_potential": {"lattice_angstrom": [[13.113, 0.0, 0.0], [0.0, 13.113, 0.0], [0.0, 0.0, 35.977]], "sites_fractional": [["In", 0.0153, 0.0747, 0.457], ["In", 0.1871, 0.2046, 0.4626], ["In", 0.9722, 0.4717, 0.4413], ["In", 0.2429, 0.7752, 0.4511], ["In", 0.5012, 0.0111, 0.4433], ["In", 0.7461, 0.2766, 0.4634], ["In", 0.5047, 0.5357, 0.4587], ["In", 0.7535, 0.794, 0.4527], ["Sb", 0.1343, 0.3669, 0.4092], ["Sb", 0.3581, 0.1398, 0.4115], ["Sb", 0.1064, 0.8976, 0.4127], ["Sb", 0.3658, 0.6341, 0.4103], ["Sb", 0.6203, 0.3884, 0.412], ["Sb", 0.8668, 0.1505, 0.4078], ["Sb", 0.6233, 0.882, 0.4014], ["Sb", 0.8676, 0.6374, 0.4082], ["In", 0.0032, 0.253, 0.3629], ["In", 0.2496, 0.0014, 0.3654], ["In", 0.0027, 0.753, 0.3651], ["In", 0.2511, 0.5004, 0.3643], ["In", 0.5028, 0.2555, 0.3667], ["In", 0.7626, 0.012, 0.3633], ["In", 0.4953, 0.7447, 0.3628], ["In", 0.7492, 0.4999, 0.3649], ["Sb", 0.125, 0.125, 0.3189], ["Sb", 0.375, 0.375, 0.3189], ["Sb", 0.125, 0.625, 0.3189], ["Sb", 0.375, 0.875, 0.3189], ["Sb", 0.625, 0.125, 0.3189], ["Sb", 0.875, 0.375, 0.3189], ["Sb", 0.625, 0.625, 0.3189], ["Sb", 0.875, 0.875, 0.3189], ["In", 0.0, 0.0, 0.2734], ["In", 0.25, 0.25, 0.2734], ["In", 0.0, 0.5, 0.2734], ["In", 0.25, 0.75, 0.2734], ["In", 0.5, 0.0, 0.2734], ["In", 0.75, 0.25, 0.2734], ["In", 0.5, 0.5, 0.2734], ["In", 0.75, 0.75, 0.2734], ["Sb", 0.125, 0.375, 0.2278], ["Sb", 0.375, 0.125, 0.2278], ["Sb", 0.125, 0.875, 0.2278], ["Sb", 0.375, 0.625, 0.2278], ["Sb", 0.625, 0.375, 0.2278], ["Sb", 0.875, 0.125, 0.2278], ["Sb", 0.625, 0.875, 0.2278], ["Sb", 0.875, 0.625, 0.2278], ["In", 0.0, 0.25, 0.1822], ["In", 0.25, 0.0, 0.1822], ["In", 0.0, 0.75, 0.1822], ["In", 0.25, 0.5, 0.1822], ["In", 0.5, 0.25, 0.1822], ["In", 0.75, 0.0, 0.1822], ["In", 0.5, 0.75, 0.1822], ["In", 0.75, 0.5, 0.1822], ["Sb", 0.125, 0.125, 0.1367], ["Sb", 0.375, 0.375, 0.1367], ["Sb", 0.125, 0.625, 0.1367], ["Sb", 0.375, 0.875, 0.1367], ["Sb", 0.625, 0.125, 0.1367], ["Sb", 0.875, 0.375, 0.1367], ["Sb", 0.625, 0.625, 0.1367], ["Sb", 0.875, 0.875, 0.1367], ["In", 0.0112, 0.9859, 0.0915], ["In", 0.2585, 0.2429, 0.0911], ["In", 0.0023, 0.5026, 0.0919], ["In", 0.2565, 0.7436, 0.0907], ["In", 0.5111, 0.9905, 0.0898], ["In", 0.7526, 0.2436, 0.0907], ["In", 0.4999, 0.5009, 0.0915], ["In", 0.7504, 0.7556, 0.0888], ["Sb", 0.1309, 0.3782, 0.0488], ["Sb", 0.398, 0.1279, 0.046], ["Sb", 0.112, 0.8405, 0.0459], ["Sb", 0.3987, 0.6349, 0.04], ["Sb", 0.616, 0.365, 0.0475], ["Sb", 0.8681, 0.102, 0.0471], ["Sb", 0.6262, 0.8662, 0.0348], ["Sb", 0.8997, 0.6473, 0.0459], ["In", 0.0169, 0.2212, 0.0152], ["In", 0.2497, 0.9856, 0.0254], ["In", 0.9725, 0.7495, 0.9765], ["In", 0.2911, 0.4731, 0.0095], ["In", 0.4773, 0.2775, 0.9929], ["In", 0.7363, 0.0137, 0.9918], ["In", 0.5542, 0.7091, 0.9827], ["In", 0.7615, 0.4999, 0.022], ["Si", 0.8148, 0.0227, 0.5018], ["O", 0.4776, 0.7488, 0.8038], ["Ga", 0.466, 0.3808, 0.9053], ["Si", 0.5316, 0.5971, 0.5508], ["O", 0.8548, 0.6739, 0.9378], ["O", 0.9293, 0.04, 0.8855], ["Si", 0.058, 0.8324, 0.5842], ["O", 0.5688, 0.974, 0.9255], ["O", 0.2377, 0.5674, 0.8263], ["Si", 0.1381, 0.5629, 0.8526], ["O", 0.9313, 0.0571, 0.5045], ["O", 0.2978, 0.626, 0.5733], ["O", 0.714, 0.5296, 0.6194], ["Ga", 0.1932, 0.8931, 0.8426], ["N", 0.4639, 0.386, 0.6394], ["Si", 0.7884, 0.5051, 0.8754], ["N", 0.7188, 0.6457, 0.6882], ["Ga", 0.3137, 0.4105, 0.4961], ["O", 0.0997, 0.5629, 0.5772], ["Si", 0.7698, 0.5792, 0.9502], ["Si", 0.3619, 0.0615, 0.8395], ["Si", 0.7366, 0.959, 0.5817], ["O", 0.3523, 0.3911, 0.8257], ["Ga", 0.6294, 0.1201, 0.515], ["O", 0.7135, 0.1385, 0.6582], ["Ga", 0.5278, 0.3565, 0.5265], ["N", 0.6512, 0.2691, 0.5171], ["O", 0.128, 0.4504, 0.8701], ["Ga", 0.3344, 0.2043, 0.5386], ["Si", 0.8947, 0.2585, 0.802], ["O", 0.3625, 0.5249, 0.6836], ["O", 0.9093, 0.0362, 0.7252], ["Si", 0.7769, 0.5579, 0.6614], ["Ga", 0.5991, 0.0597, 0.6451], ["O", 0.1307, 0.3471, 0.7529], ["N", 0.8314, 0.4799, 0.9692], ["O", 0.6655, 0.9725, 0.865], ["O", 0.9624, 0.3442, 0.8225], ["N", 0.5269, 0.673, 0.9267], ["O", 0.7754, 0.5087, 0.4875], ["O", 0.7402, 0.8897, 0.7138], ["Si", 0.2461, 0.1529, 0.6187], ["O", 0.3867, 0.1807, 0.8303], ["O", 0.7459, 0.4697, 0.8349], ["N", 0.4508, 0.4009, 0.4851], ["N", 0.8517, 0.2157, 0.5799], ["Ga", 0.398, 0.4077, 0.5903], ["Ga", 0.7186, 0.1375, 0.8482], ["O", 0.0441, 0.08, 0.8263], ["Si", 0.1544, 0.1265, 0.816], ["O", 0.1808, 0.5474, 0.7095], ["O", 0.9537, 0.3206, 0.956], ["N", 0.189, 0.8474, 0.5782], ["N", 0.2276, 0.5187, 0.5051], ["Si", 0.9316, 0.1556, 0.7241], ["Si", 0.9469, 0.836, 0.8354], ["Si", 0.4162, 0.4179, 0.7865], ["O", 0.6525, 0.6888, 0.7799], ["O", 0.7505, 0.4448, 0.6816], ["O", 0.1463, 0.1129, 0.0125], ["O", 0.0356, 0.6554, 0.7627], ["N", 0.891, 0.6139, 0.6458], ["O", 0.2578, 0.4329, 0.5867], ["O", 0.2951, 0.8159, 0.8228], ["O", 0.0147, 0.2641, 0.8907], ["O", 0.3891, 0.6699, 0.8623], ["Si", 0.0503, 0.2758, 0.9313], ["Ga", 0.9018, 0.9291, 0.9134], ["N", 0.9808, 0.8993, 0.956], ["O", 0.6613, 0.1444, 0.9764], ["O", 0.7875, 0.7114, 0.5028], ["Si", 0.2603, 0.5945, 0.6801], ["Si", 0.8333, 0.7156, 0.8929], ["Ga", 0.2966, 0.2819, 0.8512], ["O", 0.8975, 0.9451, 0.8223], ["N", 0.6426, 0.3032, 0.5986], ["O", 0.5633, 0.9837, 0.6854], ["Ga", 0.3576, 0.5259, 0.8464], ["N", 0.2887, 0.7624, 0.5041], ["O", 0.7514, 0.3014, 0.9442], ["Ga", 0.7743, 0.5367, 0.5733], ["Ga", 0.6203, 0.7835, 0.5958], ["O", 0.4562, 0.6083, 0.5149], ["O", 0.6615, 0.5884, 0.5393], ["Ga", 0.5207, 0.9569, 0.8751], ["Si", 0.8471, 0.3785, 0.941], ["Ga", 0.4381, 0.9882, 0.7255], ["Ga", 0.5078, 0.2412, 0.7364], ["Si", 0.4541, 0.0196, 0.5331], ["O", 0.8066, 0.9101, 0.4851], ["O", 0.322, 0.2397, 0.6349], ["O", 0.745, 0.0273, 0.5422], ["O", 0.8764, 0.5436, 0.787], ["O", 0.6943, 0.623, 0.9829], ["O", 0.5024, 0.1687, 0.6377], ["O", 0.9768, 0.8244, 0.5497], ["Si", 0.9572, 0.7321, 0.6573], ["Ga", 0.527, 0.2501, 0.8196], ["O", 0.8523, 0.6114, 0.869], ["Si", 0.7852, 0.4567, 0.7904], ["N", 0.64, 0.2811, 0.7136], ["N", 0.4652, 0.108, 0.7493], ["N", 0.5664, 0.9265, 0.7544], ["O", 0.5236, 0.2904, 0.8687], ["N", 0.5174, 0.4775, 0.569], ["Ga", 0.5982, 0.4326, 0.6126], ["O", 0.5267, 0.0998, 0.559], ["Ga", 0.8818, 0.4369, 0.5117], ["O", 0.0518, 0.942, 0.6086], ["Ga", 0.7428, 0.2942, 0.5622], ["O", 0.8735, 0.633, 0.5647], ["Ga", 0.8327, 0.1447, 0.6229], ["N", 0.3963, 0.0531, 0.8883], ["O", 0.2891, 0.7128, 0.686], ["O", 0.4155, 0.9133, 0.5509], ["O", 0.154, 0.6506, 0.8857], ["Ga", 0.8774, 0.9054, 0.7179], ["O", 0.4534, 0.8391, 0.8726], ["Si", 0.2076, 0.728, 0.9141], ["Ga", 0.293, 0.8468, 0.545], ["O", 0.9896, 0.5239, 0.4974], ["Si", 0.664, 0.2142, 0.9388], ["O", 0.1353, 0.7466, 0.9513], ["Ga", 0.2115, 0.4468, 0.7404], ["Si", 0.4737, 0.4881, 0.6717], ["Si", 0.7187, 0.1848, 0.7027], ["N", 0.2139, 0.8593, 0.8984], ["Si", 0.4006, 0.7789, 0.8388], ["O", 0.5423, 0.6962, 0.7213], ["Si", 0.2773, 0.3036, 0.9425], ["O", 0.2712, 0.1848, 0.9582], ["N", 0.688, 0.1401, 0.901], ["Ga", 0.5886, 0.6916, 0.6719], ["N", 0.239, 0.0305, 0.8312], ["Ga", 0.3001, 0.9718, 0.9143], ["N", 0.6997, 0.4805, 0.7545], ["O", 0.5295, 0.6984, 0.5748], ["N", 0.2159, 0.9939, 0.957], ["O", 0.0691, 0.1642, 0.9524], ["O", 0.8347, 0.2192, 0.7074], ["O", 0.8293, 0.9975, 0.6078], ["O", 0.5918, 0.6212, 0.8572], ["O", 0.0146, 0.2975, 0.6322], ["Si", 0.0502, 0.7504, 0.7342], ["O", 0.7427, 0.1093, 0.4806], ["O", 0.3503, 0.0793, 0.5204], ["N", 0.9642, 0.2107, 0.766], ["O", 0.53, 0.5746, 0.6473], ["Si", 0.7154, 0.6099, 0.4974], ["Si", 0.93, 0.0565, 0.8407], ["N", 0.5002, 0.3276, 0.7782], ["N", 0.2468, 0.2875, 0.5095], ["Si", 0.1753, 0.1137, 0.9686], ["N", 0.8499, 0.1554, 0.8285], ["Ga", 0.0978, 0.4932, 0.5277], ["O", 0.965, 0.833, 0.7444], ["O", 0.036, 0.5895, 0.83], ["O", 0.2907, 0.0397, 0.615], ["N", 0.8309, 0.4142, 0.5593], ["Ga", 0.9509, 0.3177, 0.5857], ["Si", 0.9612, 0.6308, 0.798], ["N", 0.5406, 0.017, 0.4974], ["N", 0.9033, 0.8146, 0.8807], ["Ga", 0.847, 0.7686, 0.5476], ["N", 0.0453, 0.3681, 0.5496], ["N", 0.3431, 0.2899, 0.9015], ["Ga", 0.204, 0.9311, 0.6208], ["N", 0.5375, 0.2672, 0.9381], ["O", 0.9083, 0.7377, 0.8112], ["O", 0.3496, 0.8867, 0.718], ["N", 0.7036, 0.5463, 0.9105], ["O", 0.1651, 0.7996, 0.7331], ["Si", 0.4163, 0.6332, 0.9065], ["Ga", 0.6761, 0.6151, 0.7362], ["O", 0.8548, 0.4182, 0.8977], ["Ga", 0.5473, 0.0474, 0.7868], ["Si", 0.2514, 0.8251, 0.7014], ["N", 0.4311, 0.2879, 0.5613], ["N", 0.4123, 0.5075, 0.8953], ["O", 0.4553, 0.9903, 0.8237], ["O", 0.0275, 0.7067, 0.6925], ["O", 0.7704, 0.9653, 0.9352], ["O", 0.3401, 0.4467, 0.7539], ["O", 0.5836, 0.7998, 0.6422], ["Ga", 0.5346, 0.217, 0.5884], ["O", 0.2237, 0.1953, 0.5759], ["O", 0.6904, 0.0836, 0.7275], ["Si", 0.6282, 0.6496, 0.8976], ["Ga", 0.4557, 0.1875, 0.9012], ["N", 0.0465, 0.1998, 0.7049], ["Si", 0.0863, 0.2328, 0.7494], ["O", 0.89, 0.3486, 0.4713], ["Ga", 0.9446, 0.9721, 0.6389], ["O", 0.2134, 0.5766, 0.6384], ["O", 0.3176, 0.6825, 0.9287], ["N", 0.0215, 0.7432, 0.6163], ["O", 0.8027, 0.3341, 0.7862], ["N", 0.615, 0.1432, 0.8145], ["O", 0.711, 0.7439, 0.8965], ["N", 0.1725, 0.2399, 0.8374], ["Ga", 0.1167, 0.8933, 0.9419], ["O", 0.1567, 0.3384, 0.9402], ["O", 0.0692, 0.8441, 0.8333], ["N", 0.3513, 0.371, 0.9728], ["Si", 0.2184, 0.5541, 0.5947], ["Ga", 0.1681, 0.3115, 0.5553], ["Ga", 0.0718, 0.3325, 0.8513], ["Si", 0.6773, 0.0112, 0.9086], ["O", 0.5519, 0.4598, 0.7052], ["O", 0.4611, 0.5277, 0.8047], ["Ga", 0.5544, 0.7871, 0.7602], ["Si", 0.4286, 0.263, 0.6561], ["O", 0.6325, 0.9887, 0.6037], ["O", 0.1608, 0.1492, 0.7706], ["N", 0.9437, 0.1078, 0.6512], ["Ga", 0.977, 0.6156, 0.601], ["O", 0.1446, 0.1477, 0.6423], ["O", 0.9109, 0.8523, 0.6665], ["Si", 0.0373, 0.1958, 0.6575], ["Si", 0.6488, 0.9682, 0.7198], ["N", 0.7374, 0.8324, 0.5726], ["O", 0.63, 0.6401, 0.4673], ["Ga", 0.3093, 0.6296, 0.5218], ["Ga", 0.5583, 0.6266, 0.8101], ["O", 0.2004, 0.8888, 0.668], ["Si", 0.6669, 0.4091, 0.7151], ["O", 0.4153, 0.2686, 0.6991]]}, "structure_after_r2scan": {"lattice_angstrom": [[13.113, 0.0, 0.0], [0.0, 13.113, 0.0], [0.0, 0.0, 35.977]], "sites_fractional": [["In", 0.015, 0.0746, 0.4599], ["In", 0.1938, 0.1965, 0.4571], ["In", 0.9642, 0.4687, 0.4468], ["In", 0.2424, 0.7696, 0.4532], ["In", 0.5005, 0.0032, 0.4457], ["In", 0.744, 0.2699, 0.468], ["In", 0.4981, 0.5267, 0.4621], ["In", 0.7587, 0.788, 0.4552], ["Sb", 0.1264, 0.3681, 0.4109], ["Sb", 0.3616, 0.1309, 0.4103], ["Sb", 0.1054, 0.893, 0.4142], ["Sb", 0.3665, 0.6295, 0.4113], ["Sb", 0.6221, 0.3812, 0.4139], ["Sb", 0.8648, 0.1455, 0.4084], ["Sb", 0.6249, 0.8761, 0.404], ["Sb", 0.8687, 0.6344, 0.4101], ["In", 0.0006, 0.2515, 0.3633], ["In", 0.2454, 0.9956, 0.3654], ["In", 0.0029, 0.7514, 0.3658], ["In", 0.2478, 0.4979, 0.3654], ["In", 0.5031, 0.2544, 0.3669], ["In", 0.7578, 0.008, 0.3638], ["In", 0.4943, 0.7435, 0.3637], ["In", 0.7474, 0.4985, 0.3661], ["Sb", 0.125, 0.125, 0.3189], ["Sb", 0.375, 0.375, 0.3189], ["Sb", 0.125, 0.625, 0.3189], ["Sb", 0.375, 0.875, 0.3189], ["Sb", 0.625, 0.125, 0.3189], ["Sb", 0.875, 0.375, 0.3189], ["Sb", 0.625, 0.625, 0.3189], ["Sb", 0.875, 0.875, 0.3189], ["In", 0.0, 0.0, 0.2734], ["In", 0.25, 0.25, 0.2734], ["In", 0.0, 0.5, 0.2734], ["In", 0.25, 0.75, 0.2734], ["In", 0.5, 0.0, 0.2734], ["In", 0.75, 0.25, 0.2734], ["In", 0.5, 0.5, 0.2734], ["In", 0.75, 0.75, 0.2734], ["Sb", 0.125, 0.375, 0.2278], ["Sb", 0.375, 0.125, 0.2278], ["Sb", 0.125, 0.875, 0.2278], ["Sb", 0.375, 0.625, 0.2278], ["Sb", 0.625, 0.375, 0.2278], ["Sb", 0.875, 0.125, 0.2278], ["Sb", 0.625, 0.875, 0.2278], ["Sb", 0.875, 0.625, 0.2278], ["In", 0.0, 0.25, 0.1822], ["In", 0.25, 0.0, 0.1822], ["In", 0.0, 0.75, 0.1822], ["In", 0.25, 0.5, 0.1822], ["In", 0.5, 0.25, 0.1822], ["In", 0.75, 0.0, 0.1822], ["In", 0.5, 0.75, 0.1822], ["In", 0.75, 0.5, 0.1822], ["Sb", 0.125, 0.125, 0.1367], ["Sb", 0.375, 0.375, 0.1367], ["Sb", 0.125, 0.625, 0.1367], ["Sb", 0.375, 0.875, 0.1367], ["Sb", 0.625, 0.125, 0.1367], ["Sb", 0.875, 0.375, 0.1367], ["Sb", 0.625, 0.625, 0.1367], ["Sb", 0.875, 0.875, 0.1367], ["In", 0.0089, 0.9876, 0.0913], ["In", 0.2556, 0.2443, 0.091], ["In", 0.0003, 0.5039, 0.0923], ["In", 0.2531, 0.7466, 0.0911], ["In", 0.5087, 0.9927, 0.0897], ["In", 0.7494, 0.2456, 0.0912], ["In", 0.498, 0.5022, 0.0917], ["In", 0.7465, 0.7581, 0.0889], ["Sb", 0.1238, 0.3772, 0.0485], ["Sb", 0.3921, 0.1271, 0.0453], ["Sb", 0.1051, 0.8378, 0.0459], ["Sb", 0.3909, 0.6347, 0.0407], ["Sb", 0.6102, 0.3639, 0.0477], ["Sb", 0.8601, 0.1005, 0.0477], ["Sb", 0.6184, 0.8653, 0.0357], ["Sb", 0.8971, 0.6498, 0.0462], ["In", 0.0088, 0.2195, 0.0177], ["In", 0.2453, 0.9814, 0.0243], ["In", 0.9592, 0.7478, 0.9758], ["In", 0.28, 0.477, 0.0091], ["In", 0.468, 0.2796, 0.9943], ["In", 0.7256, 0.0143, 0.9931], ["In", 0.5393, 0.7084, 0.9839], ["In", 0.7527, 0.5046, 0.0239], ["Si", 0.8116, 0.019, 0.504], ["O", 0.4616, 0.7465, 0.8052], ["Ga", 0.4508, 0.3816, 0.9063], ["Si", 0.53, 0.5872, 0.5527], ["O", 0.8363, 0.6766, 0.9397], ["O", 0.9161, 0.0398, 0.8878], ["Si", 0.0484, 0.8291, 0.587], ["O", 0.556, 0.9696, 0.9273], ["O", 0.2194, 0.5643, 0.8281], ["Si", 0.1215, 0.5612, 0.8551], ["O", 0.9265, 0.0606, 0.5068], ["O", 0.2859, 0.6376, 0.575], ["O", 0.703, 0.5223, 0.622], ["Ga", 0.1783, 0.8922, 0.8443], ["N", 0.4595, 0.3817, 0.6414], ["Si", 0.7716, 0.5056, 0.8772], ["N", 0.7051, 0.643, 0.6899], ["Ga", 0.3064, 0.4004, 0.4992], ["O", 0.0933, 0.5575, 0.5808], ["Si", 0.7529, 0.5808, 0.9516], ["Si", 0.3481, 0.0612, 0.842], ["Si", 0.7301, 0.9538, 0.5839], ["O", 0.338, 0.3899, 0.8281], ["Ga", 0.6234, 0.1107, 0.5174], ["O", 0.702, 0.1335, 0.661], ["Ga", 0.5201, 0.3491, 0.5286], ["N", 0.6448, 0.2613, 0.5193], ["O", 0.1112, 0.4497, 0.8736], ["Ga", 0.325, 0.198, 0.5407], ["Si", 0.8786, 0.2579, 0.8053], ["O", 0.3472, 0.5157, 0.6841], ["O", 0.8965, 0.0333, 0.7287], ["Si", 0.765, 0.5547, 0.664], ["Ga", 0.5882, 0.0546, 0.6468], ["O", 0.1146, 0.3474, 0.7561], ["N", 0.8165, 0.4829, 0.9706], ["O", 0.6536, 0.9751, 0.8668], ["O", 0.9462, 0.3417, 0.8266], ["N", 0.5105, 0.6727, 0.9283], ["O", 0.7825, 0.499, 0.4919], ["O", 0.7289, 0.8878, 0.7162], ["Si", 0.2318, 0.1549, 0.6198], ["O", 0.3722, 0.1799, 0.8322], ["O", 0.7287, 0.4699, 0.837], ["N", 0.4431, 0.3899, 0.4867], ["N", 0.8425, 0.2073, 0.583], ["Ga", 0.3908, 0.4041, 0.5924], ["Ga", 0.7032, 0.1298, 0.8506], ["O", 0.0295, 0.0793, 0.8285], ["Si", 0.1401, 0.1258, 0.819], ["O", 0.1675, 0.5464, 0.7113], ["O", 0.9414, 0.3278, 0.9583], ["N", 0.1784, 0.8452, 0.5802], ["N", 0.2249, 0.51, 0.5093], ["Si", 0.9176, 0.1526, 0.7273], ["Si", 0.9321, 0.8348, 0.8375], ["Si", 0.4006, 0.4163, 0.7885], ["O", 0.6393, 0.6877, 0.782], ["O", 0.7389, 0.4418, 0.6845], ["O", 0.1386, 0.1096, 0.0163], ["O", 0.0224, 0.6531, 0.7657], ["N", 0.8793, 0.6103, 0.6485], ["O", 0.2592, 0.4454, 0.5932], ["O", 0.2814, 0.818, 0.8245], ["O", 0.0062, 0.2595, 0.8945], ["O", 0.3702, 0.6704, 0.8641], ["Si", 0.0385, 0.2807, 0.935], ["Ga", 0.8875, 0.9286, 0.9152], ["N", 0.9671, 0.9006, 0.9579], ["O", 0.649, 0.1445, 0.9789], ["O", 0.7813, 0.7039, 0.5049], ["Si", 0.2505, 0.5937, 0.6829], ["Si", 0.8158, 0.7163, 0.8943], ["Ga", 0.2831, 0.2808, 0.8534], ["O", 0.8824, 0.9443, 0.8247], ["N", 0.6348, 0.2909, 0.6007], ["O", 0.5513, 0.981, 0.6879], ["Ga", 0.3408, 0.526, 0.8479], ["N", 0.2866, 0.7556, 0.5061], ["O", 0.7401, 0.3006, 0.9473], ["Ga", 0.7673, 0.5305, 0.5764], ["Ga", 0.6124, 0.7792, 0.5978], ["O", 0.4529, 0.5992, 0.5171], ["O", 0.6587, 0.5768, 0.5407], ["Ga", 0.5067, 0.9559, 0.877], ["Si", 0.8331, 0.3806, 0.9429], ["Ga", 0.4295, 0.984, 0.7263], ["Ga", 0.4931, 0.2414, 0.7376], ["Si", 0.4458, 0.0119, 0.5351], ["O", 0.8095, 0.9057, 0.4875], ["O", 0.3142, 0.2394, 0.6335], ["O", 0.7409, 0.0223, 0.5442], ["O", 0.8609, 0.5426, 0.7894], ["O", 0.6793, 0.6243, 0.9851], ["O", 0.4915, 0.1635, 0.6399], ["O", 0.9679, 0.8205, 0.5522], ["Si", 0.9454, 0.7282, 0.6599], ["Ga", 0.5111, 0.2498, 0.8214], ["O", 0.8355, 0.6116, 0.871], ["Si", 0.7692, 0.4563, 0.7926], ["N", 0.6267, 0.2789, 0.7156], ["N", 0.4531, 0.1062, 0.7506], ["N", 0.5541, 0.9256, 0.7567], ["O", 0.5096, 0.2898, 0.8705], ["N", 0.5146, 0.4671, 0.5705], ["Ga", 0.5923, 0.421, 0.6148], ["O", 0.5189, 0.0929, 0.5605], ["Ga", 0.8884, 0.4224, 0.518], ["O", 0.043, 0.9387, 0.6116], ["Ga", 0.734, 0.2855, 0.5641], ["O", 0.8658, 0.6269, 0.5675], ["Ga", 0.8209, 0.1383, 0.6265], ["N", 0.3847, 0.0529, 0.8906], ["O", 0.2855, 0.7086, 0.6922], ["O", 0.4056, 0.9079, 0.5542], ["O", 0.139, 0.6493, 0.888], ["Ga", 0.8667, 0.902, 0.7201], ["O", 0.4416, 0.8371, 0.8739], ["Si", 0.1928, 0.7281, 0.9157], ["Ga", 0.2849, 0.8362, 0.5484], ["O", 0.9903, 0.5152, 0.5023], ["Si", 0.6516, 0.2144, 0.9411], ["O", 0.1197, 0.7468, 0.9528], ["Ga", 0.195, 0.4473, 0.7427], ["Si", 0.4619, 0.4862, 0.673], ["Si", 0.7052, 0.1823, 0.705], ["N", 0.1991, 0.8592, 0.9003], ["Si", 0.3863, 0.7781, 0.8401], ["O", 0.5295, 0.6963, 0.7233], ["Si", 0.266, 0.3047, 0.9449], ["O", 0.2587, 0.1879, 0.9622], ["N", 0.6739, 0.1391, 0.9037], ["Ga", 0.5751, 0.6899, 0.6735], ["N", 0.2242, 0.0308, 0.835], ["Ga", 0.2852, 0.9723, 0.915], ["N", 0.684, 0.4789, 0.7569], ["O", 0.5282, 0.6882, 0.5766], ["N", 0.202, 0.9964, 0.9583], ["O", 0.0565, 0.171, 0.9585], ["O", 0.8216, 0.2158, 0.71], ["O", 0.8208, 0.9923, 0.611], ["O", 0.5728, 0.621, 0.8587], ["O", 0.9872, 0.3014, 0.6384], ["Si", 0.0384, 0.7477, 0.7369], ["O", 0.7367, 0.1018, 0.482], ["O", 0.344, 0.0738, 0.5218], ["N", 0.9492, 0.2107, 0.7691], ["O", 0.5133, 0.5767, 0.6495], ["Si", 0.7156, 0.5976, 0.4992], ["Si", 0.9157, 0.0552, 0.8429], ["N", 0.4847, 0.3259, 0.7799], ["N", 0.2371, 0.2732, 0.5079], ["Si", 0.1638, 0.1153, 0.972], ["N", 0.8345, 0.1533, 0.831], ["Ga", 0.0983, 0.4859, 0.5336], ["O", 0.9541, 0.8316, 0.7474], ["O", 0.0181, 0.5875, 0.8333], ["O", 0.2736, 0.0405, 0.6195], ["N", 0.8248, 0.4059, 0.5645], ["Ga", 0.9356, 0.3158, 0.5907], ["Si", 0.9462, 0.6294, 0.8005], ["N", 0.5351, 0.0059, 0.5002], ["N", 0.8885, 0.8139, 0.8828], ["Ga", 0.8395, 0.7623, 0.5502], ["N", 0.0298, 0.3582, 0.5514], ["N", 0.3296, 0.2885, 0.9039], ["Ga", 0.1941, 0.9264, 0.6233], ["N", 0.5259, 0.2668, 0.9399], ["O", 0.8931, 0.7366, 0.8134], ["O", 0.3368, 0.8862, 0.7215], ["N", 0.6866, 0.547, 0.9123], ["O", 0.1534, 0.7958, 0.736], ["Si", 0.3995, 0.6333, 0.9081], ["Ga", 0.6615, 0.6136, 0.7379], ["O", 0.8387, 0.419, 0.8994], ["Ga", 0.5321, 0.0457, 0.7889], ["Si", 0.2413, 0.8207, 0.7047], ["N", 0.4213, 0.2826, 0.5632], ["N", 0.3954, 0.5077, 0.8971], ["O", 0.4412, 0.9901, 0.8259], ["O", 0.0144, 0.7034, 0.6956], ["O", 0.7568, 0.9641, 0.9373], ["O", 0.3235, 0.4433, 0.756], ["O", 0.5732, 0.7991, 0.6438], ["Ga", 0.5233, 0.2086, 0.5901], ["O", 0.209, 0.1874, 0.5756], ["O", 0.6767, 0.0819, 0.7302], ["Si", 0.6111, 0.65, 0.8987], ["Ga", 0.4436, 0.1875, 0.9035], ["N", 0.0318, 0.1989, 0.7083], ["Si", 0.0722, 0.2326, 0.7526], ["O", 0.8898, 0.3375, 0.4757], ["Ga", 0.9361, 0.9676, 0.6417], ["O", 0.2019, 0.5923, 0.6412], ["O", 0.3022, 0.6834, 0.9311], ["N", 0.0099, 0.7405, 0.619], ["O", 0.7878, 0.3332, 0.7893], ["N", 0.5988, 0.1412, 0.8172], ["O", 0.6935, 0.7445, 0.8977], ["N", 0.158, 0.2392, 0.8403], ["Ga", 0.1024, 0.8948, 0.9428], ["O", 0.1457, 0.3418, 0.9435], ["O", 0.0543, 0.8428, 0.8357], ["N", 0.3427, 0.3728, 0.9741], ["Si", 0.2145, 0.561, 0.5984], ["Ga", 0.1349, 0.2746, 0.5451], ["Ga", 0.0572, 0.331, 0.8547], ["Si", 0.6634, 0.0105, 0.911], ["O", 0.5388, 0.4581, 0.707], ["O", 0.4443, 0.5269, 0.8064], ["Ga", 0.5408, 0.7854, 0.7623], ["Si", 0.4181, 0.2598, 0.6571], ["O", 0.6258, 0.9856, 0.6055], ["O", 0.1462, 0.1492, 0.7737], ["N", 0.9351, 0.104, 0.6541], ["Ga", 0.9689, 0.6114, 0.604], ["O", 0.1322, 0.1647, 0.6441], ["O", 0.8995, 0.849, 0.6694], ["Si", 0.0222, 0.1984, 0.6607], ["Si", 0.6378, 0.9657, 0.7223], ["N", 0.7297, 0.8274, 0.5746], ["O", 0.6299, 0.6205, 0.4685], ["Ga", 0.3061, 0.6227, 0.5243], ["Ga", 0.5434, 0.6242, 0.8112], ["O", 0.1911, 0.8799, 0.6701], ["Si", 0.6531, 0.4075, 0.7173], ["O", 0.3996, 0.2627, 0.7]]}, "definitions": "The barrier for holes is the channel's valence edge less the insulator's, and that for electrons is the insulator's conduction edge less the channel's. By our own rule, the glass's valence edge passes over one filled level for every 20 anions, which in oxides usually puts it 0.2 to 0.7 eV under the highest, and with nitrogen can put it further. Its conduction edge passes over up to as many empty levels that are spread over fewer than ten atoms.", "notes_on_the_results": {"caveats": ["The channel has next to no gap in this calculation, and any that the real one has would lower the barrier for electrons."]}, "run_times": ["r²SCAN and HSE06 on the channel's crystal in our DFT code (8 atoms): 59 s on 16 vCPUs (AMD EPYC).", "melt, quench and vibrations of the glass with PET-MAD, 6 runs (126 atoms): 2,041 to 3,072 s each on 4 vCPUs (AMD EPYC).", "r²SCAN relaxation of the glass in our DFT code, 6 runs (126 atoms): 145 to 223 s each on 16 vCPUs (AMD EPYC).", "levels of the glass in our DFT code, once with HSE06 and twice with dielectric-dependent PBE0, 6 runs (126 atoms): 369 to 1,123 s each on 16 vCPUs (AMD EPYC, Intel Xeon).", "melt and quench of the insulator on the channel with PET-MAD, 10 runs (315 atoms): 824 to 2,307 s each on 16 vCPUs (AMD EPYC, Intel Xeon).", "r²SCAN relaxation of the stack in our DFT code, 10 runs (315 atoms): 440 to 1,023 s each on 16 vCPUs (AMD EPYC, Intel Xeon)."]}